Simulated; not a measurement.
{"formula": "Mg3Pt3In2", "space_group": "P6_3/mcm", "property": "electric field gradients and quadrupole couplings", "method": {"name": "r²SCAN", "program": "our DFT code", "known_error": "In our tests on 74 crystals, 83 quadrupole couplings of various elements lay typically 10% from the measured ones, and within 25% four times in five, though small ones can be far off."}, "notes": ["The gradients are for atoms at rest. Vzz is the tensor's principal value of largest size. A coupling is the size of eQVzz/h, for the isotope's tabulated quadrupole moment Q (Stone, IAEA, INDC(NDS)-0833, 2021). The gradients are calculated with harder PAW data than usual, which can change the gradients at elements other than Pt by about a tenth.", "Spin–orbit coupling is left out, which can move the gradients at and beside Pt and In. In our tests it moved some heavy elements' by next to nothing, and Bi's in Bi₂Se₃ by over half.", "The gradient at Pt is what is left of large parts that cancel. In our repeats of gradients over 0.3 × 10²¹ V/m² that passed our other checks, our DFT code's and VASP's sizes differed by over a quarter at 3 of 36 sites of Pd and 12 of 55 of Pt."], "caution": "Some of these results are doubtful; see the notes after them.", "values": {"sites": {"Mg": {"Vzz_1e21_V_per_m2": -1.81, "asymmetry": 0.25, "isotope": "25Mg", "quadrupole_coupling_size_MHz": 8.72, "highest_NQR_line_MHz": 2.59}, "In": {"Vzz_1e21_V_per_m2": -0.89, "asymmetry": 0.0, "isotope": "115In", "quadrupole_coupling_size_MHz": 16.6, "highest_NQR_line_MHz": 2.77}}}, "structure": {"cell": {"a": 7.859, "c": 5.62}, "sites": [["Mg", "6g", 0.2572, 0, 0.25], ["Pt", "6g", 0.6155, 0, 0.25], ["In", "4d", "1/3", "2/3", 0]], "relaxed_in": "r²SCAN", "starting_structure": "a calculated one from the Alexandria database"}, "ground_state": {"method": "r²SCAN", "program": "our DFT code", "energy_above_hull_meV_per_atom": 121, "magnetic_order": "none"}, "notes_on_the_results": {"notes": ["At Pt, a coarser mesh of k-points changes the gradient by 24%.", "By Löwdin's projections, Pt's d orbitals hold 9.35 electrons, and dxy + dx²−y² − (dxz + dyz)/2 − dz² is −0.09, with z along the axis of Vzz. These counts move charge from anions to cations, so they compare only between sites with like neighbours, and to about 0.03 electron. A positive imbalance makes Vzz more positive, but uneven p orbitals, which aren't counted, often outweigh it.", "At Mg and In, a coarser mesh of k-points may change the gradient by up to a quarter, or by 0.04 × 10²¹ V/m² where it is small."]}, "run_times": {"this_property": ["Our DFT code, r²SCAN single point with electric field gradients (16 atoms, 768 k-points, 800 eV cutoff): 59 s on 16 vCPUs (Intel Xeon).", "Our DFT code, r²SCAN single point with electric field gradients (16 atoms, 441 k-points, 800 eV cutoff): 2.0 min on 4 vCPUs (Intel Xeon).", "Our DFT code, r²SCAN single point (16 atoms, 441 k-points): 75 s on 4 vCPUs (Intel Xeon).", "Together these used 29 vCPU-minutes."]}}